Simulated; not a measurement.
{"formula": "RhOsO4", "space_group": "Cmmm", "property": "relaxed structure and formation energy", "method": {"name": "r²SCAN", "program": "our DFT code", "known_error": "On oxides and halides in our tests, it missed measured formation enthalpies by 0.07 eV per atom and volumes by 1% on average. Its competing phases and elements may have used any of our builds. Put on one zero, their energies agreed within 0.13 meV per atom in nine of ten, but about one magnetic run in fifty ended in another state."}, "notes": ["A learned potential took the relaxation's first steps, and DFT finished it. No distortion of lower symmetry was looked for, except any that an order of spins or orbitals brings, so the crystal may be unstable against one.", "The values with spin–orbit coupling rest on a further run, with no atom moved and the spins started along c. All the others leave it out. In our tests on six compounds, our DFT code and VASP differed by 0.01 eV per atom on average in the coupling's effect on the formation energy.", "The hull is built from a list of measured and predicted phases of these elements, in the same method. Most of those were relaxed by a learned potential and then loosely by DFT, which in a few left the potential's cell as it was.", "In our tests the cohesive energies of 22 transition metals missed by 0.4 eV per atom on average, and a compound carries its elements' errors in proportion.", "The states at the Fermi level are averaged over about 0.1 eV.", "A label such as O1 counts that element's sites, in the structure's order.", "The formation energy is relative to fcc Rh, hcp Os and O₂ molecules.", "Our list of phases has no other structure of this formula, so none was compared.", "Without a U, r²SCAN can turn an insulating oxide or halide with moments into a metal.", "r²SCAN can give a metal moments that are too large, or that the real one lacks, and can choose the wrong order."], "values": {"formation_energy_eV_per_atom": -1.113, "energy_above_hull_meV_per_atom": 0, "cohesive_energy_eV_per_atom": 5.27, "band_gap_eV": 0.0, "states_at_fermi_level_per_eV_per_atom": 0.13, "unenhanced_sommerfeld_coefficient_mJ_per_K2_per_mol_of_atoms": 0.31, "density_g_per_cm3": 9.36, "volume_Å3_per_atom": 10.56, "magnetic_order": "antiferromagnetic", "kind_of_order_is_decided_in_this_method": true, "net_moment_μB_per_formula_unit": 0.0, "formation_energy_with_spin_orbit_eV_per_atom": -1.126, "band_gap_with_spin_orbit_eV": 0.0, "states_at_fermi_level_with_spin_orbit_per_eV_per_atom": 0.16, "dimensions_of_bonding": 3, "is_polar": false, "nearest_neighbours_Å": {"Os–O": 1.88, "Rh–O": 2.0}, "neighbours": {"Rh": "6 O (2 at 2.00 and 4 at 2.02 Å) [RhO₆ octahedron, angles 78 to 102°]", "Os": "6 O (2 at 1.88 and 4 at 1.98 Å) [OsO₆ octahedron, angles 75 to 105°]", "O1": "1 Os at 1.88 Å and 2 Rh at 2.02 Å", "O2": "2 Os at 1.98 Å and 1 Rh at 2.00 Å"}, "shortest_distances_of_other_pairs_Å": {"Rh–Rh": 3.15, "Os–Os": 3.15, "Rh–Os": 3.52}, "lowest_mixture_of_other_formulas": [{"formula": "Rh2OsO6", "space_group": "P4_2/mnm", "share_of_atoms": 0.75, "formation_energy_eV_per_atom": -1.095, "structure_is_from": "Alexandria"}, {"formula": "OsO2", "space_group": "P4_2/mnm", "share_of_atoms": 0.25, "formation_energy_eV_per_atom": -1.048, "structure_is_from": "the Materials Project"}], "energy_above_that_mixture_meV_per_atom": -30}, "structure": {"cell": {"a": 6.294, "b": 6.398, "c": 3.146}, "sites": [["Rh", "2a", 0, 0, 0], ["Os", "2c", 0.5, 0, 0.5], ["O", "4h", 0.2006, 0, 0.5], ["O", "4i", 0, 0.3129, 0]], "relaxed_in": "r²SCAN", "before_relaxation": {"source": "a calculated one from the Open Quantum Materials Database", "space_group": "Cmmm", "cell": {"a": 6.327, "b": 6.4, "c": 3.169}, "sites": [["Rh", "2a", 0, 0, 0], ["Os", "2c", 0.5, 0, 0.5], ["O", "4h", 0.1997, 0, 0.5], ["O", "4i", 0, 0.3134, 0]]}}, "notes_on_the_results": {"notes": ["Through its 6 O, Rh shares edges with 2 Rh, and corners with 8 Os. Through its 6 O, Os shares edges with 2 Os, and corners with 8 Rh.", "The relaxed crystal is itself among the listed phases, one from OQMD.", "It has no gap, as the valence and conduction bands overlap, by at least 0.28 eV.", "With spin–orbit coupling it has no gap, as the valence and conduction bands overlap by at least 0.32 eV. Without it there is none, as they overlap by at least 0.28 eV. The two overlaps come from different k-points, so a change in them needn't all be the coupling's."]}, "run_times": {"relaxation_and_ground_state": ["The learned potential PET-MAD, first guess at the structure, which DFT may not use (6 atoms): 15 s on 4 vCPUs (Intel Xeon).", "Our DFT code, r²SCAN single point, 10 runs: from 9 s (6 atoms, 448 k-points, light settings) to 28 s (12 atoms, 6×6×6 k-mesh, spin-polarised, light settings) on 4 vCPUs (Intel Xeon), summing to 2.8 min.", "Our DFT code, r²SCAN single point, 3 runs (12 atoms, spin-polarised): from 8 s (720 k-points) to 12 s (216 k-points, light settings) on 16 vCPUs, summing to 29 s.", "Our DFT code, r²SCAN relaxation (6 atoms, 576 k-points, 6 steps): 18 s on 4 vCPUs (Intel Xeon).", "Our DFT code, r²SCAN relaxation, 2 runs: 10 s (6 atoms, 1,440 k-points, 4 steps) and 33 s (12 atoms, 720 k-points, spin-polarised, 6 steps) on 16 vCPUs (Intel Xeon).", "Our DFT code, r²SCAN single point with band energies, 3 runs (12 atoms, 720 k-points, spin-polarised): from 18 s (bands at 21 k-points) to 26 s (bands at 912 k-points) on 16 vCPUs, summing to 63 s.", "Our DFT code, r²SCAN single point with density of states (12 atoms, 192 k-points, 1,536-point k-mesh for the density of states, spin-polarised): 27 s on 16 vCPUs (Intel Xeon).", "Our DFT code, r²SCAN+SOC single point with density of states (12 atoms, 192 k-points, 1,536-point k-mesh for the density of states): 19 s on 16 vCPUs (AMD EPYC).", "Our DFT code, r²SCAN+SOC single point with band energies (12 atoms, 192 k-points, bands at 11 k-points): 17 s on 16 vCPUs (Intel Xeon).", "Together these used 66 vCPU-minutes."]}}